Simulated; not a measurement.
{"formula": "TiMn2Pt8", "space_group": "C2/m", "property": "Bader charges", "method": {"name": "r²SCAN, with Bader's analysis of the density", "program": "our DFT code", "known_error": "In our tests on over 100 crystals, our DFT code's and VASP's mean charges of an element differed by 0.01 e in the median, and by about 0.3 e at most, in perchlorates, where our DFT code's match a calculation with all the electrons."}, "notes": ["Sites are numbered by element in the order of the structure's list, and are given only where an element's atoms differ by 0.05 e or more.", "A Bader charge is not an oxidation state: in a salt it's usually smaller, and in an alloy it also counts how the atoms share the space.", "Our own script averages the atoms' charges, and gives any maximum of the density on a bond between two like atoms of a non-metal or metalloid to those atoms.", "Electrons between the atoms, as in an electride, count as an atom's unless the density has a maximum there.", "The values leave out spin–orbit coupling.", "The remaining notes are on the crystal's structure and ground state.", "r²SCAN can give a metal moments that are too large, or that the real one lacks, and can choose the wrong order."], "values": {"mean_charges_e": {"Ti": 1.7, "Mn": 1.03, "Pt": -0.47}, "charges_of_unlike_sites_e": {"Pt1": -0.5, "Pt2": -0.44, "Pt3": -0.54, "Pt4": -0.39}, "mean_basin_volumes_Å3": {"Ti": 8.8, "Mn": 10.1, "Pt": 17.1}}, "structure": {"cell": {"a": 14.03, "b": 3.949, "c": 6.234, "beta": 106.46}, "sites": [["Ti", "2a", 0, 0, 0], ["Mn", "4i", 0.2753, 0, 0.3598], ["Pt", "4i", 0.094, 0, 0.4467], ["Pt", "4i", 0.1811, 0, 0.9187], ["Pt", "4i", 0.3641, 0, 0.8164], ["Pt", "4i", 0.453, 0, 0.2748]], "relaxed_in": "r²SCAN", "starting_structure": "a calculated one from the Alexandria database"}, "ground_state": {"method": "r²SCAN", "program": "our DFT code", "energy_above_hull_meV_per_atom": 90, "magnetic_order": "antiferromagnetic"}, "run_times": {"this_property": ["Our DFT code, r²SCAN single point with Bader charges (22 atoms, 300 k-points, spin-polarised): 1.9 min on 16 vCPUs (Intel Xeon)."]}}